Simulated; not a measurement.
{"formula": "Y3PtN", "space_group": "Cmcm", "property": "magnetic moments under pressure", "method": {"name": "r²SCAN, from cells of slightly less and more volume with the shape and atoms relaxed, at 0 K", "program": "dft", "known_error": "In our tests of r²SCAN on three strongly magnetic metals, the net moment's fall with pressure was within 12% of the measured one in two of them, but three times too small in YFe₂, and in 29 crystals whose d ln m/d ln V was 1 or more, another meta-GGA found no magnetic order in half, and typically differed by a factor of two in the rest."}, "notes": ["The values leave out spin–orbit coupling.", "The remaining notes are on the crystal's structure and ground state.", "r²SCAN can give a metal moments that are too large, or that the real one lacks, and can choose the wrong order."], "caution": "The crystal's structure or ground state is in some doubt; see the notes after the results.", "structure": {"cell": {"a": 3.626, "b": 12.434, "c": 9.211}, "sites": [["Y", "4c", 0, 0.0616, 0.25], ["Y", "8f", 0, 0.3712, 0.0605], ["Pt", "4c", 0, 0.7451, 0.25], ["N", "4a", 0, 0, 0]], "relaxed_in": "r²SCAN", "starting_structure": "a calculated one from the Alexandria database"}, "values": {"log_moment_slope_with_log_volume": 0.66, "hydrostatic_bulk_modulus_GPa": 104}, "ground_state": {"method": "r²SCAN", "program": "dft", "energy_above_hull_meV_per_atom": 94, "magnetic_order": "ferromagnetic", "kind_of_order_is_decided_in_this_method": false}, "notes_on_the_results": {"notes": ["With 2% less and more volume (steps of 0.02 in ln V), and the shape and atoms relaxed, in the same magnetic order, the pressure changes by +2.15 and −1.99 GPa, which is a bulk modulus of 104 GPa. Each 1% of volume changes a by 0.31%, b by 0.32% and c by 0.37%.", "The integral of the spin density's size, which is 0.16 μB per atom, changes by −1.42% when squeezed and by +1.22% when stretched, so d ln m/d ln V is 0.66. The net moment changes by −0.006 and +0.003 μB per formula unit.", "The remaining notes are on the crystal's structure and ground state.", "The magnetic order is undecided, since no order with opposed spins was tried."]}, "run_times": {"this_property": ["r²SCAN relaxation in a fixed cell, 8 runs (10 atoms, 432 k-points, spin-polarised): from 34 s to 1.8 min (both of those: 3 steps) on 16 vCPUs, summing to 8.9 min."]}}